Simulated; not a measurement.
{"property": "energy of a planar fault", "host": "InP", "host_structure": "zinc-blende", "fault": "coherent twin boundary on (1 1 1)", "series": ["The coherent twin boundary on (1 1 1) in zinc-blende crystals", "Planar faults in zinc-blende InP"], "definition": "The energy is the excess over the perfect crystal, for each unit of the fault's area. The twin is a rotated one, which keeps the crystal's polarity.", "method": "r²SCAN, with plane waves and PAW, in a periodic cell of 40 atoms with no vacuum, and two boundaries in its 68 Å. The stacking defines the structure, so none was searched for. The atoms and the cell relaxed along the normal, keeping the threefold symmetry. The plane waves faded out smoothly about a cutoff of 360 eV, with Gaussian smearing of 0.01 eV, and energies are taken to zero width. It was relaxed on 7×7×1 k-points, and its energy is on 11×11×1. The DFT code's search for lower electronic states ran on each final structure, and included magnetic ones. HSE06, PBEsol and LDA repeated it as single points on r²SCAN's structures, at 300, 300 and 300 eV. The structures were scaled by 0.995 for PBEsol and 0.987 for LDA, which brings the pure host to that functional's own volume. HSE06 took the coarser mesh, and its energies add r²SCAN's change from that to the finer one. TASK gave band edges alone. There is no spin–orbit coupling, and no vibration or temperature. Neighbours are listed out to 3.12 Å, or to 1.22 times the nearest one's distance if that is more.", "known_errors": "Against measured intrinsic, I2 and single Shockley faults in 20 semiconductors, the median error was 10% (6 mJ/m²) in r²SCAN, 11% in HSE06, 18% in PBEsol and 29% in LDA. r²SCAN missed by a factor of 1.7 to 4.6 in ZnO, where it was low, and in GaN, InN, BeO, ZnS and ZnSe, where it was high. Other stackings' energies weren't checked. Cells half as long again moved 14 faults' energies by 1.2 mJ/m² (0.5%) on average, and at most by 9 (2.5%).", "fault_energy_mJ_per_m2": {"r2SCAN": 9.4, "HSE06": 8.0, "PBEsol": 9.1, "LDA": 10.4}, "agreement": "The methods agree on the sign. They span 2.4, or 26% of their mean size.", "beyond_DFT": {"about": "The random-phase approximation on r²SCAN's orbitals, in the DFT code, for unrelaxed and evenly spaced layers in a cell of 20 atoms, on 8×8×1 k-points, at 570 eV with screening to 300. The estimate adds its difference from r²SCAN there to r²SCAN's relaxed energy. On 19 measured faults such estimates had a median error of 16% (4 mJ/m²), against about 10% for r²SCAN.", "in_that_cell_mJ_per_m2": {"r2SCAN": 9.7, "RPA": 8.3}, "RPA_estimate_mJ_per_m2": 8.0}, "band_edges": {"about": "These are one-electron levels of the repeated cell, with no exciton. Each shift is from the perfect crystal's edge, aligned by the atoms' potentials midway between faults, and a narrowing over the gap means that the bands overlap. r²SCAN looked for the edges at the crystal's valleys and along lines of the plane's zone, and the other functionals took its best k-points, which are in the cell's first two reciprocal vectors. A share is a level's within 4 Å of a fault's middle, where 20% of the atoms lie. A level that the fault binds weakly or repels depends on the faults' spacing, and on the field that their steps of potential leave between them. A shift away from the gap comes from the repetition, and a lone fault has none. Against 12 measured falls of an exciton's energy at stacking faults, HSE06's narrowing had a median error of 23% (0.03 eV). It was within 15% for six of seven faults in 4H-SiC and 78% too large for the (4,1) fault, and 31 to 52% too small in GaN, ZnO and GaAs. Other boundaries' levels weren't checked. Cells half as long again moved five narrowings by 0.02 eV (14%) on average, and more than doubled 3C-SiC's, which is polar.", "HSE06": {"perfect_gap_eV": 1.35, "narrowing_eV": -0.006, "last_filled_level": {"shift_eV": 0.004, "share_near_a_fault": 0.25, "k_in_the_plane": [0.0, 0.0]}, "first_empty_level": {"shift_eV": 0.01, "share_near_a_fault": 0.18, "k_in_the_plane": [0.0, 0.0]}}, "r2SCAN": {"perfect_gap_eV": 1.03, "narrowing_eV": -0.005, "last_filled_level": {"shift_eV": 0.005, "share_near_a_fault": 0.24, "k_in_the_plane": [0.0, 0.0]}, "first_empty_level": {"shift_eV": 0.01, "share_near_a_fault": 0.18, "k_in_the_plane": [0.0, 0.0]}}, "TASK": {"perfect_gap_eV": 1.811, "narrowing_eV": -0.006, "last_filled_level": {"shift_eV": 0.005, "share_near_a_fault": 0.24, "k_in_the_plane": [0.0, 0.0]}, "first_empty_level": {"shift_eV": 0.011, "share_near_a_fault": 0.17, "k_in_the_plane": [0.0, 0.0]}}, "agreement_on_the_narrowing": "Every method is within 0.01 of zero."}, "rise_in_an_electron's_potential_energy_across_the_fault_towards_the_cation_face_eV": {"r2SCAN": 0.015, "HSE06": 0.018, "PBEsol": 0.012, "LDA": 0.008}, "at_the_fault_r2SCAN": {"energy_for_each_cell_of_the_plane_meV": 8.9, "area_of_that_cell_ang2": 15.11, "on_the_coarser_mesh_mJ_per_m2": 9.2, "expansion_along_the_normal_ang": 0.008, "before_relaxing_mJ_per_m2": 9.6, "layers_by_cubic_or_hexagonal_stacking": "ccccchccccccccchcccc", "nearest_inequivalent_atoms": [{"element": "In", "height_ang": -4.7, "stacking": "cubic", "neighbours_ang": "4 P at 2.558", "bader_charge_e": 0.98}, {"element": "P", "height_ang": -2.14, "stacking": "cubic", "neighbours_ang": "4 In at 2.558", "bader_charge_e": -0.98}, {"element": "In", "height_ang": -1.28, "stacking": "hexagonal", "neighbours_ang": "3 P at 2.559, 1 P at 2.565", "bader_charge_e": 0.98}, {"element": "P", "height_ang": 1.28, "stacking": "hexagonal", "neighbours_ang": "3 In at 2.557, 1 In at 2.565", "bader_charge_e": -0.98}, {"element": "In", "height_ang": 2.13, "stacking": "cubic", "neighbours_ang": "4 P at 2.557", "bader_charge_e": 0.98}, {"element": "P", "height_ang": 4.69, "stacking": "cubic", "neighbours_ang": "4 In at 2.558", "bader_charge_e": -0.98}]}, "perfect_crystal_r2SCAN": {"space_group": "F-43m (216)", "unstrained_cell_to_which_the_indices_refer": {"a_ang": 5.907, "b_ang": 5.907, "c_ang": 5.907, "alpha": 90.0, "beta": 90.0, "gamma": 90.0}, "bulk_modulus_at_fixed_shape_and_sites_GPa": 68, "unstrained_gap_eV": 1.03, "atoms": [{"element": "P", "neighbours_ang": "4 In at 2.558", "bader_charge_e": -0.98}, {"element": "In", "neighbours_ang": "4 P at 2.558", "bader_charge_e": 0.98}]}, "structure_r2SCAN": {"space_group": "P6_3mc (186)", "cell_ang": [[4.177, 0.0, 0.0], [2.088, 3.617, 0.0], [0.0, 0.0, 68.223]], "atoms_ang": ["In 0.000 0.000 -0.008", "P 0.000 0.000 2.550", "In 4.177 2.411 3.402", "P 4.177 2.411 5.960", "In 2.088 1.206 6.813", "P 2.088 1.206 9.371", "In 0.000 0.000 10.223", "P 0.000 0.000 12.781", "In 4.177 2.411 13.633", "P 4.177 2.411 16.190", "In 2.088 1.206 17.047", "P 2.088 1.206 19.612", "In 4.177 2.411 20.463", "P 4.177 2.411 23.020", "In 0.000 0.000 23.873", "P 0.000 0.000 26.431", "In 2.088 1.206 27.283", "P 2.088 1.206 29.841", "In 4.177 2.411 30.693", "P 4.177 2.411 33.251", "In 0.000 0.000 34.104", "P 0.000 0.000 36.662", "In 2.088 1.206 37.514", "P 2.088 1.206 40.072", "In 4.177 2.411 40.924", "P 4.177 2.411 43.482", "In 0.000 0.000 44.335", "P 0.000 0.000 46.893", "In 2.088 1.206 47.745", "P 2.088 1.206 50.302", "In 4.177 2.411 51.158", "P 4.177 2.411 53.723", "In 2.088 1.206 54.575", "P 2.088 1.206 57.132", "In 0.000 0.000 57.984", "P 0.000 0.000 60.542", "In 4.177 2.411 61.395", "P 4.177 2.411 63.953", "In 2.088 1.206 64.805", "P 2.088 1.206 67.363"]}, "run_times": ["r²SCAN relaxation of the perfect crystal, in the DFT code (2 atoms): 7 s on 8 vCPUs (AMD EPYC).", "r²SCAN relaxation of a fault, with single points of it and of the perfect crystal, in the DFT code (40 atoms): 147 s on 16 vCPUs (AMD EPYC).", "HSE06 single points on r²SCAN's structures, in the DFT code (40 atoms): 437 s on 16 vCPUs (AMD EPYC).", "PBEsol search for the perfect crystal's volume, in the DFT code (2 atoms): 4 s on 8 vCPUs (AMD EPYC).", "PBEsol single points on r²SCAN's structures, in the DFT code (40 atoms): 137 s on 16 vCPUs (AMD EPYC).", "LDA search for the perfect crystal's volume, in the DFT code (2 atoms): 4 s on 8 vCPUs (AMD EPYC).", "LDA single points on r²SCAN's structures, in the DFT code (40 atoms): 127 s on 16 vCPUs (AMD EPYC).", "TASK single points on r²SCAN's structures, in the DFT code (40 atoms): 185 s on 16 vCPUs (AMD EPYC).", "r²SCAN single points with the RPA's energy, on short unrelaxed cells, in the DFT code (20 atoms): 1,837 s on 32 vCPUs (Intel Xeon)."]}